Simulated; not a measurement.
{"formula": "SbSiTe3", "space_group": "R-3", "property": "Seebeck coefficient against doping and temperature", "of": {"carriers": "holes"}, "method": {"name": "Boltzmann equation at a constant relaxation time, on HSE06's bands with spin–orbit coupling, as our own script fitted them to its levels and r²SCAN's", "program": "The DFT code and BoltzTraP2 26.3.1", "known_error": "In our tests on 16 doped crystals with gaps under 1 eV in r²SCAN, it missed 66 measured coefficients by 20 μV/K in the median, and nine in ten by under 70."}, "notes": ["BoltzTraP2 interpolated the bands from 207 k-points that symmetry leaves distinct, and misses further points near the edges by about 1 meV.", "Each mass is that of one parabolic band with as many holes and the same conductivity or Seebeck coefficient. Those are of the holes alone, and count the undoped crystal's own among them.", "The values without an axis are for grains of all orientations side by side.", "While one sign of carrier conducts, the coefficient depends on how the relaxation time changes with energy, and not on its length. The second set of values has scattering in proportion to the density of states, which in doped crystals missed measurements by more, nearly always falling short, and sometimes had the wrong sign.", "The highest power factor is sought among the dopings of 10¹⁷ to 10²¹ per cm³ that give the coefficient the carriers' own sign, and leave the Fermi level within 0.5 eV of the gap.", "Doping only moves the Fermi level in the static crystal's bands, which is crude at 10²¹ per cm³. Phonon drag and polarons are left out, and whether the crystal can be so doped or so heated isn't calculated.", "The remaining notes are on the crystal's structure and ground state.", "Without spin–orbit coupling, a narrow gap in r²SCAN+rVV10 of a compound of Sb, Te, Hg or Tl can be too wide as well as too narrow.", "With spin–orbit coupling a gap in r²SCAN+rVV10 is usually too narrow, so it needn't be nearer the real one than the gap without."], "caution": "Some of these results are doubtful; see the notes after them.", "structure": {"cell": {"a": 7.204, "c": 21.642}, "sites": [["Sb", "6c", 0, 0, 0.1666], ["Si", "6c", 0, 0, 0.4468], ["Te", "18f", -0.0001, 0.3321, 0.5904]], "relaxed_in": "r²SCAN+rVV10", "starting_structure": "a calculated one from the Open Quantum Materials Database"}, "values": {"net_doping_per_cm3": [1e+18, 1e+19, 1e+20, 1e+21], "seebeck_coefficient_microvolt_per_K": {"300 K": [453, 264, 113, 30], "600 K": [560, 367, 184, 57], "900 K": [242, 414, 231, 78]}, "seebeck_coefficient_with_scattering_by_density_of_states_microvolt_per_K": {"300 K": [365, 186, 75, 4], "600 K": [466, 295, 131, 11], "900 K": [-198, 314, 171, 24]}, "seebeck_coefficient_by_axis_microvolt_per_K": {"a": {"300 K": [478, 290, 127, 32], "600 K": [579, 388, 198, 62], "900 K": [150, 427, 245, 84]}, "c": {"300 K": [430, 241, 94, 23], "600 K": [534, 339, 161, 44], "900 K": [455, 393, 208, 61]}}, "conductivity_over_relaxation_time_1e18_per_ohm_m_s": {"300 K": [0.053, 0.53, 5.3, 47], "600 K": [0.053, 0.52, 5.2, 45], "900 K": [0.093, 0.52, 5.1, 43]}, "conductivity_over_relaxation_time_by_axis_1e18_per_ohm_m_s": {"a": {"300 K": [0.037, 0.38, 4.6, 50], "600 K": [0.045, 0.45, 4.8, 49], "900 K": [0.097, 0.48, 4.9, 46]}, "c": {"300 K": [0.087, 0.83, 6.6, 40], "600 K": [0.069, 0.68, 6.1, 39], "900 K": [0.083, 0.59, 5.5, 36]}}, "undoped_seebeck_coefficient_microvolt_per_K": {"600 K": -279, "900 K": -135}, "undoped_seebeck_coefficient_with_scattering_by_density_of_states_microvolt_per_K": {"600 K": -540, "900 K": -342}, "undoped_seebeck_coefficient_by_axis_microvolt_per_K": {"a": {"600 K": -410, "900 K": -226}, "c": {"600 K": 326, "900 K": 238}}, "undoped_conductivity_over_relaxation_time_1e18_per_ohm_m_s": {"600 K": 0.0054, "900 K": 0.088}, "undoped_conductivity_over_relaxation_time_by_axis_1e18_per_ohm_m_s": {"a": {"600 K": 0.0067, "900 K": 0.11}, "c": {"600 K": 0.0029, "900 K": 0.052}}, "undoped_carriers_of_each_sign_per_cm3": {"600 K": 2.8e+16, "900 K": 6e+17}, "fermi_level_below_the_valence_band_top_eV": {"300 K": [-0.06, 0.0, 0.1, 0.4], "600 K": [-0.19, -0.07, 0.08, 0.39], "900 K": [-0.33, -0.17, 0.03, 0.37]}, "conductivity_mass_in_electron_masses": {"300 K": [0.53, 0.53, 0.54, 0.6], "600 K": [0.54, 0.54, 0.54, 0.62], "900 K": [0.55, 0.55, 0.55, 0.66]}, "seebeck_mass_in_electron_masses": {"300 K": [0.73, 0.76, 0.9, 0.99], "600 K": [0.86, 0.86, 0.9, 0.96], "900 K": [0.89, 0.89, 0.9, 0.9]}, "highest_power_factor_over_relaxation_time_1e10_W_per_m_K2_s": {"300 K": 6.7, "600 K": 19, "900 K": 33}, "doping_at_that_power_factor_per_cm3": {"300 K": 1e+20, "600 K": 2e+20, "900 K": 3e+20}, "seebeck_coefficient_at_that_power_factor_microvolt_per_K": {"300 K": 105, "600 K": 130, "900 K": 144}, "gap_of_these_bands_eV": 0.66}, "ground_state": {"method": "r²SCAN+rVV10", "program": "dft", "energy_above_hull_meV_per_atom": 0, "magnetic_order": "none"}, "notes_on_the_results": {"notes": ["The bands are r²SCAN's, corrected by a fit to HSE06's own levels at 34 k-points. Near the edges the fit misses a point that is left out of it by about 3 meV, on average.", "The bands have a gap of 0.66 eV, against a gap of 0.51 eV in r²SCAN with spin–orbit coupling.", "Within 0.3 eV of their top, the valence bands have maxima at the zone-boundary point k = (0, 0, 1.5) (one valley). Here k is in the reciprocal axes of the conventional cell. Valleys with a barrier of under 15 meV between them count as one.", "The undoped crystal's own electrons and holes change the coefficient by 10 μV/K or more up to 10¹⁸ per cm³ at 900 K, and the second set's often at heavier doping and lower temperature too. Those values hang on the gap, and on giving electrons and holes the same relaxation time.", "The undoped values hang on the gap, and the coefficient above all on the assumption that electrons and holes have the same relaxation time. At 600 K they hold only for a perfect crystal, since a real one's defects can outnumber so few carriers. At 300 K the gap is too wide for the sums to give them."]}, "run_times": {"this_property": ["r²SCAN single point, 2 runs (10 atoms): 11 s (32 k-points) and 14 s (5×5×5 k-mesh) on 4 vCPUs (Intel Xeon).", "r²SCAN single point with band energies, 4 runs (10 atoms, 81 k-points): from 13 s (bands at 38 k-points) to 41 s (bands at 90 k-points) on 4 vCPUs (Intel Xeon), summing to 91 s.", "r²SCAN+SOC single point with band energies, 7 runs (10 atoms, 4×4×4 k-mesh): from 10 s (bands at 4 k-points) to 45 s (bands at 86 k-points) on 16 vCPUs (AMD EPYC), summing to 2.7 min.", "Gaussian-process model of a hybrid's correction to the bands, 3 runs: 1 s each on 4 vCPUs (AMD EPYC), summing to 3 s.", "HSE06+SOC single point with band energies, 2 runs (10 atoms, 16 k-points, light settings): 2.3 min (bands at 12 k-points) and 3.5 min (bands at 18 k-points) on 16 vCPUs (AMD EPYC).", "BoltzTraP2, band interpolation and Boltzmann transport (10 atoms, 7 bands, 207 irreducible k-points): 8 s on 4 vCPUs (AMD EPYC).", "BoltzTraP2, band interpolation and search for valleys (10 atoms, 7 bands, 207 irreducible k-points): 5 s on 4 vCPUs (AMD EPYC).", "Together these used 2.4 vCPU-hours."]}}